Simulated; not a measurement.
{"formula": "Y3Pd8Au", "space_group": "R3m", "property": "relaxed structure and formation energy", "method": {"name": "r²SCAN", "program": "dft", "known_error": "On alloys and other crystals with few anions or none in our tests, it missed measured formation enthalpies by 0.05 eV per atom and volumes by 1.5% on average. Its competing phases and elements may have used any of our builds. Put on one zero, their energies agreed within 0.13 meV per atom in nine of ten, but about one magnetic run in fifty ended in another state."}, "notes": ["The values with spin–orbit coupling rest on a further run, with no atom moved. All the others leave it out.", "The hull is built from a list of measured and predicted phases of these elements, in the same method. Most of those were relaxed by a learned potential and then loosely by DFT, which in a few left the potential's cell as it was.", "In our tests the cohesive energies of 22 transition metals missed by 0.4 eV per atom on average, and a compound carries its elements' errors in proportion.", "The states at the Fermi level are averaged over about 0.1 eV.", "A label such as Y1 counts that element's sites, in the structure's order.", "The formation energy is relative to hcp Y (ferromagnetic in r²SCAN, unlike the real metal; the moments lower that metal by about 40 meV per Y atom), fcc Pd (ferromagnetic in r²SCAN, unlike the real metal; the moments lower that metal by about 10 meV per Pd atom) and fcc Au.", "Our list of phases has no other structure of this formula, so none was compared."], "values": {"formation_energy_eV_per_atom": -0.762, "energy_above_hull_meV_per_atom": 137, "cohesive_energy_eV_per_atom": 4.81, "band_gap_eV": 0.0, "states_at_fermi_level_per_eV_per_atom": 0.49, "unenhanced_sommerfeld_coefficient_mJ_per_K2_per_mol_of_atoms": 1.15, "density_g_per_cm3": 10.02, "volume_Å3_per_atom": 18.15, "magnetic_order": "none", "formation_energy_with_spin_orbit_eV_per_atom": -0.758, "band_gap_with_spin_orbit_eV": 0.0, "states_at_fermi_level_with_spin_orbit_per_eV_per_atom": 0.49, "dimensions_of_bonding": 3, "is_polar": true, "nearest_neighbours_Å": {"Pd–Pd": 2.64, "Y–Pd": 2.95, "Pd–Au": 3.04}, "neighbours": {"Y1": "12 Pd (3 at 2.97, 3 at 3.10 and 6 at 3.29 Å), 3 Au at 3.16 Å and 1 Y at 3.49 Å", "Y2": "12 Pd (6 at 3.10, 3 at 3.14 and 3 at 3.18 Å) and 4 Y (3 at 3.45 and 1 at 3.49 Å)", "Y3": "12 Pd (6 at 2.95, 3 at 3.22 and 3 at 3.47 Å), 1 Au at 3.08 Å and 3 Y at 3.45 Å", "Pd1": "6 Pd at 2.70 Å, 3 Y at 3.10 Å and 3 Au at 3.11 Å [icosahedron]", "Pd2": "6 Pd (3 at 2.67 and 3 at 2.68 Å) and 6 Y (3 at 3.14 and 3 at 3.22 Å) [icosahedron]", "Pd3": "6 Pd (3 at 2.67, 2 at 2.68 and 1 at 2.70 Å), 1 Au at 3.04 Å and 5 Y (2 at 3.10, 2 at 3.29 and 1 at 3.47 Å) [icosahedron]", "Pd4": "6 Pd (2 at 2.64, 1 at 2.68 and 3 at 2.70 Å), 4 Y (2 at 2.95, 1 at 2.97 and 1 at 3.18 Å) and 2 Au at 3.24 Å [icosahedron]", "Au": "12 Pd (3 at 3.04, 3 at 3.11 and 6 at 3.24 Å) and 4 Y (1 at 3.08 and 3 at 3.16 Å)"}, "lowest_mixture_of_other_formulas": [{"formula": "Y2Pd5Au", "space_group": "Pbam", "share_of_atoms": 0.667, "formation_energy_eV_per_atom": -0.907, "structure_is_from": "Alexandria"}, {"formula": "YPd3", "space_group": "Pm-3m", "share_of_atoms": 0.333, "formation_energy_eV_per_atom": -0.883, "structure_is_from": "the Materials Project"}], "energy_above_that_mixture_meV_per_atom": 137}, "structure": {"cell": {"a": 5.343, "c": 26.432}, "sites": [["Y", "3a", 0, 0, 0], ["Y", "3a", 0, 0, 0.1322], ["Y", "3a", 0, 0, 0.5239], ["Pd", "3a", 0, 0, 0.3221], ["Pd", "3a", 0, 0, 0.8219], ["Pd", "9b", 0.1664, 0.8336, 0.4063], ["Pd", "9b", 0.1684, 0.8316, 0.9044], ["Au", "3a", 0, 0, 0.6405]], "relaxed_in": "r²SCAN", "before_relaxation": {"source": "a guess, made by putting other elements into a known structure and scaling its cell", "space_group": "R3m", "cell": {"a": 5.414, "c": 26.477}, "sites": [["Y", "3a", 0, 0, 0], ["Y", "3a", 0, 0, 0.1299], ["Y", "3a", 0, 0, 0.5177], ["Pd", "3a", 0, 0, 0.3195], ["Pd", "3a", 0, 0, 0.8196], ["Pd", "9b", 0.1664, 0.8336, 0.4039], ["Pd", "9b", 0.1682, 0.8318, 0.9021], ["Au", "3a", 0, 0, 0.6369]]}}, "notes_on_the_results": {"notes": ["DFT reaches this structure both by itself and after a learned potential has taken the relaxation's first steps. No distortion of lower symmetry was looked for, except any that an order of spins or orbitals brings, so the crystal may be unstable against one.", "No lower state came from starting with parallel spins."]}, "run_times": {"relaxation_and_ground_state": ["The learned potential PET-MAD, first guess at the structure, which DFT may not use (12 atoms): 17 s on 4 vCPUs (AMD EPYC).", "r²SCAN single point, 6 runs (12 atoms): from 11 s (196 k-points, light settings) to 26 s (500 k-points) on 4 vCPUs (AMD EPYC), summing to 1.8 min.", "r²SCAN relaxation (12 atoms, 196 k-points, 5 steps): 20 s on 16 vCPUs (Intel Xeon).", "r²SCAN relaxation (12 atoms, 64 k-points, 4 steps): 12 s on 4 vCPUs (AMD EPYC).", "r²SCAN single point with band energies (12 atoms, 242 k-points, bands at 98 k-points): 32 s on 16 vCPUs (Intel Xeon).", "r²SCAN single point with density of states (12 atoms, 108 k-points, 864-point k-mesh for the density of states): 18 s on 16 vCPUs (Intel Xeon).", "r²SCAN+SOC single point with density of states (12 atoms, 108 k-points, 864-point k-mesh for the density of states): 1.8 min on 16 vCPUs (Intel Xeon).", "Together these used 56 vCPU-minutes."]}}